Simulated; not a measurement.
{"title": "On β-ZrF₄(100) with one added ZrF₄ unit, one Zr atom takes 3 hfac in exchange for the surface's halide", "sort": "ligand exchange", "process": "A model of a step in thermal atomic layer etching. Materials and reagents are varied systematically, so this pair needn't be a known or workable etch.", "surface": "β-ZrF₄(100) with one added ZrF₄ unit. The reacting atom is the added Zr. As prepared it has 6 F as neighbours, of which 2 F are terminal. But the starting surface here is a rebuilt form that a search found, 0.06 eV below the prepared one in r²SCAN+rVV10, in which the Zr atom has 6 F as neighbours.", "notation": "Each energy is that of its equation's right side less the left, so it's negative where energy is released. What isn't in square brackets is a gas. hfac is hexafluoroacetylacetonate.", "series": [{"series": "On fluorides and fluorinated surfaces, a metal atom takes 3 hfac in exchange for the surface's halide", "what_changes": "the surface", "here": "β-ZrF₄(100) with one added ZrF₄ unit"}, {"series": "On surfaces of ZrF₄, a metal atom takes 3 hfac in exchange for the surface's halide", "what_changes": "the face or the site", "here": "β-ZrF₄(100) with one added ZrF₄ unit"}, {"series": "On β-ZrF₄(100) with one added ZrF₄ unit, one Zr atom takes 3 of an anionic ligand in exchange for the surface's halide", "what_changes": "the ligand", "here": "hfac"}, {"series": "On β-ZrF₄(100) with one added ZrF₄ unit, one Zr atom takes one hfac after another", "what_changes": "their number", "here": 3}], "method": {"slab": "The slab was cut from the crystal, at r²SCAN+rVV10's lattice, as a stoichiometric and nonpolar one whose ending the learned potential PET-MAD chose. Both its sides were relaxed in r²SCAN+rVV10 before its lowest atoms were held. One formula unit was then put on top, in the lowest place that the potential found, as a model of a rough surface. A search with that potential then led to a lower form of its top, which DFT confirmed and relaxed. For this record DFT relaxed all but the 54 held atoms of the slab's 165 (Zr₃₃F₁₃₂), in a periodic cell of 12.59 by 12.59 Å at 75° (1.54 nm²) that is 35 Å high.", "dft": "Plane-wave PAW DFT in our DFT code, with a cutoff of 570 eV (around which the plane waves fade out), the Γ point alone, Gaussian smearing of 0.02 eV and a dipole correction. Each gas is one molecule in a box, at the same cutoff. Structures were converged on r²SCAN+rVV10's own forces, to 0.03 eV/Å unless a doubt says otherwise, by our optimiser, in which a learned potential only chooses the next point. Each energy is then a single point with a search for lower electronic states, magnetic ones included. The values in HSE06-D3(BJ), rev-vdW-DF2, RPBE and ωB97M-V are such single points on r²SCAN+rVV10's structures, and not those methods' own minima or saddles. RPBE has no dispersion term, so can put a state that dispersion binds, as it does a large adsorbed molecule, far too high.", "search": "Each changed surface was searched with the potential PET-MAD-S 1.6, learned from r²SCAN without spin, with D3(BJ) added, in 432 to 480 relaxations from random starts, short hot dynamics, ligands placed anew and hops of anions. Only forms in which every ligand is whole and bonded to the reacting atom, and no other metal atom has moved by over 1.6 Å, were counted. Those counts include a deeper search, from new starts and with more moves of anions, for the surface with 2 hfac on its Zr atom and 2 F fewer, the surface with 3 hfac on its Zr atom and 3 F fewer and the surface without its Zr atom and 4 F. For the surface with 2 hfac on its Zr atom and 2 F fewer, DFT also relaxed a form that was found from another start, or on the matching slab of Hf. The vacancy was also searched without the limit on moves, which gained 0.1 eV at most. More starts were then made from these states' forms and their relatives' (with other ligands, or more or fewer, on this slab or a like one), and most were first relaxed and ranked with a second learned potential. Such a start led DFT to the given form of [the starting surface]. This record's counts and times leave out that ranking, and the starts that weren't kept. Molecules' shapes and spins were searched with the learned potential OrbMol-v2. DFT relaxed the lowest one or few of each, and its own lowest is given. A lower form may exist.", "crystal": "The bulk crystal is ZrF₄ in the space group C2/c, relaxed in r²SCAN+rVV10, with a 3×3×4 mesh of k-points."}, "known_errors": ["This sort missed our check against the temperatures at which chlorosilanes and TiCl₄ begin to etch fluoride powders, which tests only an order. Over 17 cases, the energy of an atom's whole removal from one flat face in r²SCAN+rVV10 put 28 of 38 like pairs (74%) in the measured order, where the mark was 75% and chance gives 50%. Those cases rest on seven slabs, and no other ligand or sort of surface was tested.", "A search with twice the effort and another seed led DFT to a form of one of the changed surfaces over 0.1 eV lower in 11 of 46 repeated cases (by up to 1.33 eV). Those repeats were made without any deeper search. On halides, slabs with 1.5 to 2.1 times the atoms changed 12 cases' energies by 0.076 eV on average (2.1% of their mean size), and by at most 0.22. VASP, on the same structures and where it found the same total moments, changed 26 cases' energies by 0.035 eV on average (1.3% of their mean size), and by at most 0.18. A finer k-mesh changed 24 cases' energies by 0.007 eV on average (0.2% of their mean size), and by at most 0.08.", "With two or more ligands on the atom, one search alone can miss a far lower form. ", "Molecules and crystals passed our check of the changes between like cases, against measured or tabulated enthalpies, which include the vibrations that these energies lack. r²SCAN+rVV10's mean errors, with their shares of the enthalpies' mean size, were 0.17 eV (5%) for 19 sublimations of halides, 0.10 eV (9%) for 13 gaseous dimers and adducts, 0.31 eV (33%) for 9 gas reactions that each exchange two to four F for Cl (half of it from InF₃ alone) and 0.33 eV (35%) for 4 reactions that form gaseous acetylacetonates. In the first two groups its values mostly lie above the enthalpies. On r²SCAN+rVV10's structures the four shares were 4, 8, 50 and 52% in HSE06-D3(BJ); 11, 10, 39 and 46% in rev-vdW-DF2; 43, 42, 41 and 53% in RPBE; 4, 5, 35 and 24% in ωB97M-V.", "Energies are electronic ones, extrapolated to no smearing, with no zero-point, thermal or entropy terms and no spin–orbit coupling. They hold for this slab and coverage, and the slab's size wasn't varied for this case.", "These are differences between minima. No barrier was calculated, nor any decomposition of the ligands, and each gas is the one written molecule, though some would condense or form larger ones."], "doubts": ["Some of these results are doubtful; see the notes after them."], "values": [{"quantity": "energy to take up the last ligand from its acid", "definition": "[the surface with 2 hfac on its Zr atom and 2 F fewer] + Hhfac → [the surface with 3 hfac on its Zr atom and 3 F fewer] + HF", "eV": {"r²SCAN+rVV10": -0.17, "HSE06-D3(BJ)": 0.18, "rev-vdW-DF2": 0.11, "RPBE": 1.51, "ωB97M-V": -0.21}, "agreement": "The 4 methods with dispersion disagree on the sign, and span 0.39 eV, at least twice the size of r²SCAN+rVV10's value. RPBE, without dispersion, has the opposite sign to r²SCAN+rVV10."}, {"quantity": "energy for the atom to leave with its ligands", "definition": "[the surface with 3 hfac on its Zr atom and 3 F fewer] → [the surface without its Zr atom and 4 F] + ZrF(hfac)₃", "eV": {"r²SCAN+rVV10": 2.8, "HSE06-D3(BJ)": 2.08, "rev-vdW-DF2": 1.78, "RPBE": -1.57, "ωB97M-V": 2.81}, "agreement": "The 4 methods with dispersion agree on the sign, and span 1.03 eV, or 37% of r²SCAN+rVV10's value. RPBE, without dispersion, has the opposite sign to r²SCAN+rVV10."}, {"quantity": "energy for the atom to leave as its plain halide", "definition": "[the starting surface] → [the surface without its Zr atom and 4 F] + ZrF₄", "eV": {"r²SCAN+rVV10": 2.1, "HSE06-D3(BJ)": 1.54, "rev-vdW-DF2": 1.21, "RPBE": -0.87, "ωB97M-V": 2.12}, "agreement": "The 4 methods with dispersion agree on the sign, and span 0.91 eV, or 43% of r²SCAN+rVV10's value. RPBE, without dispersion, has the opposite sign to r²SCAN+rVV10."}, {"quantity": "energy of the whole removal from this site", "definition": "[the starting surface] + 3 Hhfac → [the surface without its Zr atom and 4 F] + ZrF(hfac)₃ + 3 HF", "eV": {"r²SCAN+rVV10": 1.59, "HSE06-D3(BJ)": 1.16, "rev-vdW-DF2": 1.02, "RPBE": 0.02, "ωB97M-V": 1.48}, "agreement": "The 4 methods with dispersion agree on the sign, and span 0.57 eV, or 36% of r²SCAN+rVV10's value."}, {"quantity": "energy of the whole removal from the bulk crystal", "definition": "[one Zr atom's share of the bulk crystal] + 3 Hhfac → ZrF(hfac)₃ + 3 HF", "eV": {"r²SCAN+rVV10": 2.08, "HSE06-D3(BJ)": 1.91, "rev-vdW-DF2": 1.7, "RPBE": 1.27, "ωB97M-V": 1.98}, "agreement": "The 4 methods with dispersion agree on the sign, and span 0.38 eV, or 18% of r²SCAN+rVV10's value. RPBE, without dispersion, has the same sign as r²SCAN+rVV10."}], "notes": ["HSE06-D3(BJ), rev-vdW-DF2 and above all RPBE put the prepared surface below the rebuilt one, which shifts their values wherever only one side is rebuilt.", "With 2 hfac, 1 of the surface's own F has gone to a new site, and that state's energy includes this, on which the methods can differ much.", "With 3 hfac, 1 of the surface's own F has gone to a new site, and that state's energy includes this, on which the methods can differ much."], "states": {"about": "All of these are r²SCAN+rVV10's, unless a key names another method. An atom's number is its place in the cell, and a bonded neighbour is any atom within about 1.3 times the sum of the covalent radii. A slab's gap and edges are those of the whole thin slab at its k-points, surface states and underside included, so they aren't the material's own. Where a molecule has no bound empty level, its LUMO is a state of its box. The dipole is the whole cell's, and is positive where its positive end is on top. Numbers differ from state to state. Positions are those of the reacting atom, its ligands and their bonded neighbours, or of the atoms around a vacancy, with the vacuum along +z.", "each": [{"state": "the starting surface", "formula": "Zr₃₃F₁₃₂", "other_starts_relaxed_by_dft_lie_higher_by_eV": [0.06], "bonded_neighbours_Å": {"Zr161": "F164 1.88, F146 2.00, F165 2.04, F162 2.07, F141 2.07, F163 2.08"}, "bonds_that_tie_it_to_the_surface_Å": {"Zr161": [2.0, 2.04, 2.07, 2.07, 2.08]}, "bader_charges_e": {"Zr161": 2.88}, "gap_eV": {"r²SCAN+rVV10": 5.35, "HSE06-D3(BJ)": 6.89}, "band_edges_from_the_vacuum_eV": {"r²SCAN+rVV10": {"highest_filled": -10.2, "lowest_empty": -4.84}, "HSE06-D3(BJ)": {"highest_filled": -11.37, "lowest_empty": -4.48}}, "dipole_e_Å": 0.36, "positions_Å": "F141 9.02 8.54 17.37; F146 10.94 7.50 18.76; Zr161 9.47 8.69 19.39; F162 7.69 9.72 19.18; F163 10.50 10.39 18.79; F164 9.75 8.88 21.24; F165 8.31 7.00 19.41"}, {"state": "the surface with 2 hfac on its Zr atom and 2 F fewer", "formula": "Zr₃₃C₁₀H₂O₄F₁₄₂", "other_starts_relaxed_by_dft_lie_higher_by_eV": [0.12, 0.21, 0.21, 0.22], "bonded_neighbours_Å": {"Zr161": "F146 2.02, F163 2.08, F141 2.21, O176 2.11, O190 2.12, O164 2.13, O178 2.13"}, "bonds_that_tie_it_to_the_surface_Å": {"Zr161": [2.02, 2.08, 2.21]}, "ligands'_bonds_to_metal_atoms_Å": ["hfac: O164–Zr161 2.13, O176–Zr161 2.11", "hfac: O178–Zr161 2.13, O190–Zr161 2.12"], "rise_from_its_starting_place_Å": 0.7, "bader_charges_e": {"Zr161": 2.82, "O164": -1.2, "O176": -1.2, "O178": -1.21, "O190": -1.2, "sum over the ligands": -1.24}, "gap_eV": {"r²SCAN+rVV10": 3.35, "HSE06-D3(BJ)": 4.19}, "dipole_e_Å": 0.8}, {"state": "the surface with 3 hfac on its Zr atom and 3 F fewer", "formula": "Zr₃₃C₁₅H₃O₆F₁₄₇", "other_starts_relaxed_by_dft_lie_higher_by_eV": [0.0, 0.61, 0.61], "bonded_neighbours_Å": {"Zr160": "F146 2.06, F161 2.19, F141 2.24, O191 2.13, O189 2.15, O175 2.16, O177 2.16, O203 2.21"}, "bonds_that_tie_it_to_the_surface_Å": {"Zr160": [2.06, 2.19, 2.24]}, "ligands'_bonds_to_metal_atoms_Å": ["hfac: O163–Zr30 2.04, O175–Zr160 2.16", "hfac: O177–Zr160 2.16, O189–Zr160 2.15", "hfac: O191–Zr160 2.13, O203–Zr160 2.21"], "rise_from_its_starting_place_Å": 0.76, "bader_charges_e": {"Zr160": 2.83, "O163": -1.23, "O175": -1.23, "O177": -1.2, "O189": -1.2, "O191": -1.2, "O203": -1.21, "sum over the ligands": -1.96}, "gap_eV": {"r²SCAN+rVV10": 2.96, "HSE06-D3(BJ)": 3.78}, "band_edges_from_the_vacuum_eV": {"r²SCAN+rVV10": {"highest_filled": -7.46, "lowest_empty": -4.49}, "HSE06-D3(BJ)": {"highest_filled": -7.95, "lowest_empty": -4.18}}, "dipole_e_Å": 0.87, "positions_Å": "Zr30 7.40 5.92 17.83; F141 7.57 9.89 19.05; F146 10.05 9.70 18.52; Zr160 9.18 8.78 20.15; F161 8.65 7.47 18.49; O163 6.70 5.48 19.70; C164 5.82 5.55 20.62; C165 5.23 4.19 21.01; F166 5.18 3.36 19.98; F167 4.02 4.29 21.56; F168 6.07 3.67 21.93; C169 5.45 6.65 21.35; C170 6.19 7.84 21.33; C171 5.75 8.99 22.26; F172 4.43 9.11 22.31; F173 6.19 8.73 23.51; F174 6.29 10.15 21.87; O175 7.24 8.01 20.68; H176 4.61 6.57 22.02; O177 9.65 6.74 20.66; C178 10.52 6.24 21.43; C179 10.14 4.87 22.00; F180 9.42 4.15 21.13; F181 9.37 5.09 23.09; F182 11.20 4.16 22.38; C183 11.70 6.85 21.83; C184 12.00 8.12 21.38; C185 13.41 8.68 21.62; F186 14.14 8.54 20.51; F187 14.04 8.03 22.61; F188 13.36 9.98 21.94; O189 11.24 8.90 20.74; H190 12.41 6.30 22.43; O191 9.20 10.81 20.83; C192 9.48 11.39 21.91; C193 9.47 12.92 21.82; F194 8.19 13.32 21.90; F195 9.99 13.35 20.68; F196 10.15 13.46 22.84; C197 9.70 10.78 23.14; C198 9.44 9.43 23.27; C199 9.58 8.76 24.65; F200 9.51 9.65 25.65; F201 10.79 8.16 24.72; F202 8.65 7.84 24.84; O203 9.12 8.63 22.35; H204 9.95 11.38 24.00"}, {"state": "Hhfac", "formula": "C₅H₂O₂F₆", "bonded_neighbours_Å": {"H1": "O14 1.01"}, "bader_charges_e": {"H1": 0.65, "O14": -1.16}}, {"state": "HF", "formula": "HF", "bonded_neighbours_Å": {"H1": "F2 0.92"}, "bader_charges_e": {"H1": 0.72, "F2": -0.72}}, {"state": "the surface without its Zr atom and 4 F", "formula": "Zr₃₂F₁₂₈", "other_starts_relaxed_by_dft_lie_higher_by_eV": [0.28], "bonded_neighbours_Å": {"F141": "Zr21 1.88", "F160": "Zr23 1.87", "Zr21": "F141 1.88, F142 1.91, F114 2.12, F111 2.14, F127 2.17, F110 2.21, F128 2.25", "Zr30": "F147 1.87, F128 2.02, F117 2.04, F134 2.04, F139 2.05, F109 2.12", "Zr26": "F148 1.87, F118 2.07, F122 2.08, F120 2.08, F125 2.10, F126 2.15, F121 2.20", "Zr22": "8 F at 2.07 to 2.14"}, "gap_eV": {"r²SCAN+rVV10": 5.56, "HSE06-D3(BJ)": 7.06}, "dipole_e_Å": 0.02, "positions_Å": "Zr21 5.99 9.62 17.95; Zr22 8.85 8.41 15.14; Zr26 12.36 7.21 17.04; Zr30 7.30 5.73 17.91; F141 6.92 10.15 19.50; F160 11.33 11.30 18.92"}, {"state": "ZrF(hfac)₃", "formula": "ZrC₁₅H₃O₆F₁₉", "other_starts_relaxed_by_dft_lie_higher_by_eV": [0.1], "bonded_neighbours_Å": {"Zr1": "F2 1.90, O15 2.15, O43 2.15, O17 2.15, O29 2.20, O31 2.20, O3 2.20"}, "bader_charges_e": {"Zr1": 2.76, "F2": -0.67, "O3": -1.22, "O15": -1.2, "O17": -1.2, "O29": -1.22, "O31": -1.22, "O43": -1.2}, "homo_lumo_gap_eV": {"r²SCAN+rVV10": 3.24, "HSE06-D3(BJ)": 4.08}, "positions_Å": "Zr1 10.40 11.60 11.39; F2 9.70 13.21 12.12; O3 11.39 11.11 9.50; C4 10.95 10.79 8.36; C5 12.00 10.17 7.44; F6 12.50 9.07 8.01; F7 11.51 9.85 6.24; F8 13.01 11.03 7.26; C9 9.64 10.97 7.91; C10 8.71 11.60 8.73; C11 7.30 11.88 8.20; F12 7.13 11.44 6.95; F13 7.04 13.19 8.23; F14 6.40 11.26 8.98; O15 8.90 12.02 9.91; H16 9.37 10.67 6.91; O17 12.19 12.80 11.36; C18 13.42 12.52 11.26; C19 14.29 13.73 10.88; F20 15.59 13.41 10.81; F21 13.91 14.20 9.69; F22 14.14 14.70 11.78; C23 14.01 11.28 11.47; C24 13.22 10.21 11.88; C25 13.87 8.86 12.19; F26 13.35 7.91 11.40; F27 13.63 8.52 13.46; F28 15.20 8.87 12.01; O29 11.98 10.21 12.05; H30 15.07 11.17 11.37; O31 9.52 9.65 10.91; C32 9.31 8.62 11.60; C33 9.01 7.37 10.76; F34 10.03 7.13 9.92; F35 7.91 7.58 10.02; F36 8.81 6.28 11.50; C37 9.32 8.54 12.99; C38 9.52 9.69 13.74; C39 9.45 9.61 15.27; F40 8.51 10.43 15.73; F41 9.19 8.38 15.71; F42 10.63 10.00 15.79; O43 9.74 10.85 13.30; H44 9.12 7.60 13.48"}, {"state": "ZrF₄", "formula": "ZrF₄", "bonded_neighbours_Å": {"Zr1": "F5 1.90, F3 1.90, F2 1.90, F4 1.90"}, "bader_charges_e": {"Zr1": 2.75, "F5": -0.69}}]}, "notes_on_the_results": {"doubts": ["In the surface with 3 hfac on its Zr atom and 3 F fewer the ligands come within 2.7 Å of their periodic images, so its energy is that of a crowded layer."]}, "run_times": ["r²SCAN+rVV10 relaxation in our DFT code, with the learned potential PET-MAD choosing the steps, 15 runs (160 to 204 atoms): 61 to 1,486 s each on 16 vCPUs (AMD EPYC, AMD EPYC 9755, Intel Xeon, Intel Xeon 6975P-C, Intel Xeon Platinum 8488C).", "r²SCAN+rVV10 single point in our DFT code, with a search for lower electronic states, 15 runs (160 to 204 atoms): 142 to 962 s each on 16 vCPUs (AMD EPYC, AMD EPYC 9755, Intel Xeon).", "search for low forms with the learned potential PET-MAD and D3(BJ), 9 runs (160 to 204 atoms): 2,568 to 7,887 s each on 16 vCPUs (AMD EPYC, Intel Xeon).", "search for low forms with the learned potential PET-MAD and D3(BJ) (165 atoms): 3,458 s on 32 vCPUs (AMD EPYC).", "rev-vdW-DF2 single point in our DFT code, with a search for lower electronic states, 5 runs (160 to 204 atoms): 96 to 383 s each on 16 vCPUs (AMD EPYC, AMD EPYC 9755, Intel Xeon).", "RPBE single point in our DFT code, with a search for lower electronic states, 5 runs (160 to 204 atoms): 77 to 146 s each on 16 vCPUs (AMD EPYC, AMD EPYC 9755).", "HSE06-D3(BJ) single point in our DFT code, with a search for lower electronic states, 2 runs (165 to 191 atoms): 23 to 28 s each on one H100.", "ωB97M-V single point in our DFT code, with a search for lower electronic states, 2 runs (165 to 191 atoms): 79 to 99 s each on one H100.", "HSE06-D3(BJ) single point in our DFT code, with a search for lower electronic states (204 atoms): 915 s on 16 vCPUs (Intel Xeon).", "a run of our DFT code that needed more memory (204 atoms): 3,490 s on 16 vCPUs (Intel Xeon).", "ωB97M-V single point in our DFT code, with a search for lower electronic states (204 atoms): 4,814 s on 32 vCPUs (Intel Xeon).", "search for a molecule's low forms with the learned potential OrbMol-v2, 4 runs (2 to 44 atoms): 13 to 651 s each on 8 vCPUs (AMD EPYC, Intel Xeon).", "r²SCAN+rVV10 relaxation of a molecule in our DFT code, with the learned potential OrbMol-v2 choosing the steps, 5 runs (2 to 44 atoms): 12 to 122 s each on 16 vCPUs (AMD EPYC).", "r²SCAN+rVV10 single point of a molecule in our DFT code, with a search for lower electronic states, 3 runs (15 to 44 atoms): 29 to 102 s each on 16 vCPUs (AMD EPYC).", "rev-vdW-DF2 single point of a molecule in our DFT code, with a search for lower electronic states, 2 runs (15 to 44 atoms): 20 to 68 s each on 16 vCPUs (AMD EPYC).", "RPBE single point of a molecule in our DFT code, with a search for lower electronic states, 2 runs (15 to 44 atoms): 13 to 31 s each on 16 vCPUs (AMD EPYC).", "HSE06-D3(BJ) single point of a molecule in our DFT code, with a search for lower electronic states, 3 runs (5 to 44 atoms): 12 to 19 s each on one H200.", "ωB97M-V single point of a molecule in our DFT code, with a search for lower electronic states, 3 runs (5 to 44 atoms): 14 to 46 s each on one H200.", "r²SCAN+rVV10 single point of a molecule in our DFT code, with a search for lower electronic states, 2 runs (2 to 5 atoms): 32 to 44 s each on 8 vCPUs (AMD EPYC).", "rev-vdW-DF2 single point of a molecule in our DFT code, with a search for lower electronic states, 2 runs (2 to 5 atoms): 18 to 20 s each on 8 vCPUs (AMD EPYC).", "RPBE single point of a molecule in our DFT code, with a search for lower electronic states, 2 runs (2 to 5 atoms): 9 to 12 s each on 8 vCPUs (AMD EPYC).", "HSE06-D3(BJ) single point of a molecule in our DFT code, with a search for lower electronic states (2 atoms): 19 s on 8 vCPUs (AMD EPYC).", "ωB97M-V single point of a molecule in our DFT code, with a search for lower electronic states (2 atoms): 66 s on 8 vCPUs (AMD EPYC).", "HSE06-D3(BJ) single point in our DFT code, with a search for lower electronic states, 2 runs (160 atoms): 21 to 22 s each on one H200.", "ωB97M-V single point in our DFT code, with a search for lower electronic states, 2 runs (160 atoms): 59 to 61 s each on one H200.", "r²SCAN+rVV10 single point of the bulk crystal in our DFT code, with a search for lower electronic states (30 atoms): 18 s on 16 vCPUs (AMD EPYC).", "rev-vdW-DF2 single point of the bulk crystal in our DFT code, with a search for lower electronic states (30 atoms): 11 s on 16 vCPUs (AMD EPYC).", "RPBE single point of the bulk crystal in our DFT code, with a search for lower electronic states (30 atoms): 10 s on 16 vCPUs (AMD EPYC).", "HSE06-D3(BJ) single point of the bulk crystal in our DFT code, with a search for lower electronic states (30 atoms): 23 s on one H200.", "ωB97M-V single point of the bulk crystal in our DFT code, with a search for lower electronic states (30 atoms): 36 s on one H200."]}